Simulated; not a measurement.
{"formula": "Ag2MgScF7", "space_group": "Imm2", "property": "Seebeck coefficient against doping and temperature", "of": {"carriers": "electrons"}, "method": {"name": "Boltzmann equation at a constant relaxation time, on r²SCAN's bands with spin–orbit coupling", "program": "The DFT code and BoltzTraP2 26.3.1", "known_error": "In our only tests with gaps over 1 eV in r²SCAN, on three oxides and TiCoSb, whose gaps reach 2.2 eV, it fell short of all 14 measured coefficients, typically by a third."}, "notes": ["BoltzTraP2 interpolated the bands from 79 k-points that symmetry leaves distinct, and misses further points near the edges by about 1 meV.", "Each mass is that of one parabolic band with as many electrons and the same conductivity or Seebeck coefficient.", "The values without an axis are for grains of all orientations side by side.", "While one sign of carrier conducts, the coefficient depends on how the relaxation time changes with energy, and not on its length. The second set of values has scattering in proportion to the density of states, which in doped crystals missed measurements by more, nearly always falling short, and sometimes had the wrong sign.", "The highest power factor is sought among the dopings of 10¹⁷ to 10²¹ per cm³ that give the coefficient the carriers' own sign, and leave the Fermi level within 0.5 eV of the gap.", "Doping only moves the Fermi level in the static crystal's bands, which is crude at 10²¹ per cm³. Phonon drag and polarons are left out, and whether the crystal can be so doped or so heated isn't calculated.", "The remaining notes are on the crystal's structure and ground state.", "r²SCAN puts Cu's and Ag's filled d levels too high, so such a compound's gap is typically 1 to 2 eV too narrow, and can close."], "caution": "Some of these results are doubtful; see the notes after them.", "values": {"net_doping_per_cm3": [1e+18, 1e+19, 1e+20, 1e+21], "seebeck_coefficient_microvolt_per_K": {"300 K": [-429, -237, -82, null], "600 K": [-520, -324, -144, null], "900 K": [-573, -376, -188, null]}, "seebeck_coefficient_with_scattering_by_density_of_states_microvolt_per_K": {"300 K": [-380, -192, -55, null], "600 K": [-471, -276, -105, null], "900 K": [-523, -326, -144, null]}, "seebeck_coefficient_by_axis_microvolt_per_K": {"a": {"300 K": [-430, -237, -83, null], "600 K": [-521, -324, -145, null], "900 K": [-575, -378, -190, null]}, "b": {"300 K": [-430, -237, -82, null], "600 K": [-520, -324, -144, null], "900 K": [-573, -376, -188, null]}, "c": {"300 K": [-429, -236, -81, null], "600 K": [-519, -322, -142, null], "900 K": [-571, -374, -186, null]}}, "conductivity_over_relaxation_time_1e18_per_ohm_m_s": {"300 K": [0.046, 0.45, 4.4, null], "600 K": [0.044, 0.44, 4.3, null], "900 K": [0.043, 0.43, 4.2, null]}, "conductivity_over_relaxation_time_by_axis_1e18_per_ohm_m_s": {"a": {"300 K": [0.047, 0.47, 4.5, null], "600 K": [0.046, 0.46, 4.5, null], "900 K": [0.045, 0.45, 4.4, null]}, "b": {"300 K": [0.045, 0.45, 4.4, null], "600 K": [0.044, 0.44, 4.3, null], "900 K": [0.043, 0.43, 4.2, null]}, "c": {"300 K": [0.045, 0.45, 4.3, null], "600 K": [0.043, 0.43, 4.2, null], "900 K": [0.042, 0.42, 4.1, null]}}, "fermi_level_above_the_conduction_band_bottom_eV": {"300 K": [-0.06, 0.0, 0.12, null], "600 K": [-0.18, -0.06, 0.1, null], "900 K": [-0.32, -0.14, 0.07, null]}, "conductivity_mass_in_electron_masses": {"300 K": [0.62, 0.62, 0.64, null], "600 K": [0.63, 0.64, 0.65, null], "900 K": [0.65, 0.65, 0.67, null]}, "seebeck_mass_in_electron_masses": {"300 K": [0.61, 0.61, 0.62, null], "600 K": [0.61, 0.61, 0.62, null], "900 K": [0.62, 0.62, 0.62, null]}, "highest_power_factor_over_relaxation_time_1e10_W_per_m_K2_s": {"300 K": 3.2, "600 K": 9.0, "900 K": 16}, "doping_at_that_power_factor_per_cm3": {"300 K": 4e+19, "600 K": 1e+20, "900 K": 2e+20}, "seebeck_coefficient_at_that_power_factor_microvolt_per_K": {"300 K": -132, "600 K": -134, "900 K": -137}, "gap_of_these_bands_eV": 2.44}, "structure": {"cell": {"a": 7.408, "b": 10.487, "c": 7.779}, "sites": [["Ag", "4c", 0.2431, 0, 0], ["Ag", "4d", 0, 0.2632, 0.2132], ["Mg", "4c", 0.2483, 0, 0.4644], ["Sc", "4d", 0, 0.2482, 0.7166], ["F", "2a", 0, 0, 0.3841], ["F", "2b", 0, 0.5, 0.0402], ["F", "4d", 0, 0.1535, 0.9452], ["F", "4d", 0, 0.349, 0.4921], ["F", "8e", 0.1983, 0.1325, 0.6393], ["F", "8e", 0.1995, 0.3674, 0.7884]], "relaxed_in": "r²SCAN", "starting_structure": "a calculated one from the Materials Cloud three-dimensional crystals database, as copied in the data set Massive Atomic Diversity"}, "ground_state": {"method": "r²SCAN", "program": "dft", "energy_above_hull_meV_per_atom": 8, "magnetic_order": "none"}, "notes_on_the_results": {"notes": ["The bands have a gap of 2.44 eV, against a gap of 2.51 eV without spin–orbit coupling.", "Within 0.3 eV of their bottom, the conduction bands have minima at Γ (one valley).", "A null Seebeck coefficient at one doping is where the Fermi level would lie over 0.5 eV beyond the gap, which wasn't calculated."]}, "run_times": {"this_property": ["r²SCAN+SOC single point with band energies, 3 runs (22 atoms, 3×3×3 k-mesh): from 23 s (bands at 21 k-points) to 56 s (bands at 71 k-points) on 16 vCPUs (AMD EPYC), summing to 1.8 min.", "BoltzTraP2, band interpolation and Boltzmann transport (22 atoms, 34 bands, 79 irreducible k-points): 7 s on 4 vCPUs (Intel Xeon).", "BoltzTraP2, band interpolation and search for valleys (22 atoms, 34 bands, 79 irreducible k-points): 2 s on 4 vCPUs (Intel Xeon).", "Together these used 29 vCPU-minutes."]}}